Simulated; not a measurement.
{"formula": "Co2Pd5Pt5", "space_group": "C2/m", "property": "relaxed structure and formation energy", "method": {"name": "r²SCAN", "program": "dft", "known_error": "On magnetic metals in our tests, it missed measured formation enthalpies by 0.08 eV per atom and volumes by 2% on average. Its competing phases and elements may have used any of our builds. Put on one zero, their energies agreed within 0.13 meV per atom in nine of ten, but about one magnetic run in fifty ended in another state."}, "notes": ["A learned potential took the relaxation's first steps, and DFT finished it. No distortion of lower symmetry was looked for, except any that an order of spins or orbitals brings, so the crystal may be unstable against one.", "The values with spin–orbit coupling rest on a further run, with no atom moved and the spins started along c. All the others leave it out.", "The hull is built from a list of measured and predicted phases of these elements, in the same method. Most of those were relaxed by a learned potential and then loosely by DFT, which in a few left the potential's cell as it was.", "In our tests the cohesive energies of 22 transition metals missed by 0.4 eV per atom on average, and a compound carries its elements' errors in proportion.", "The states at the Fermi level are averaged over about 0.1 eV.", "A label such as Pd1 counts that element's sites, in the structure's order.", "The formation energy is relative to ferromagnetic fcc Co (lower in r²SCAN than its usual form), fcc Pd (ferromagnetic in r²SCAN, unlike the real metal; the moments lower that metal by about 10 meV per Pd atom) and fcc Pt.", "Our list of phases has no other structure of this formula, so none was compared.", "r²SCAN puts the magnetic metals Cr, Fe and Co too low in energy beside many of their compounds, so one that has been made can seem unstable, most of all where that element is among its competing phases. In our tests, the formation energies of CoSb, Co₂P, Zr₂Co, HfCo₂, FeGe, FeSi and Cr₃Si lay about 0.1 to 0.2 eV per atom above measured ones, but those of Pt's alloys with Cr or Fe (CrPt₃, FePt, FePt₃ and Fe₃Pt) lay about as far below.", "r²SCAN can give a metal moments that are too large, or that the real one lacks, and can choose the wrong order."], "structure": {"cell": {"a": 11.616, "b": 3.871, "c": 8.692, "beta": 116.31}, "sites": [["Co", "4i", 0.0839, 0, 0.753], ["Pd", "2a", 0, 0, 0], ["Pd", "4i", 0.1639, 0, 0.4999], ["Pd", "4i", 0.2551, 0, 0.2521], ["Pt", "2d", 0, 0.5, 0.5], ["Pt", "4i", 0.3322, 0, 0.9994], ["Pt", "4i", 0.4215, 0, 0.7495]], "relaxed_in": "r²SCAN", "before_relaxation": {"source": "a calculated one from the Alexandria database", "space_group": "C2/m", "cell": {"a": 11.707, "b": 3.898, "c": 8.741, "beta": 116.46}, "sites": [["Co", "4i", 0.0843, 0, 0.7544], ["Pd", "2a", 0, 0, 0], ["Pd", "4i", 0.163, 0, 0.4996], ["Pd", "4i", 0.2546, 0, 0.2521], ["Pt", "2d", 0, 0.5, 0.5], ["Pt", "4i", 0.3314, 0, 0.9997], ["Pt", "4i", 0.4227, 0, 0.7499]]}}, "values": {"formation_energy_eV_per_atom": -0.071, "energy_above_hull_meV_per_atom": 27, "cohesive_energy_eV_per_atom": 4.93, "band_gap_eV": 0.0, "states_at_fermi_level_per_eV_per_atom": 0.99, "unenhanced_sommerfeld_coefficient_mJ_per_K2_per_mol_of_atoms": 2.32, "density_g_per_cm3": 15.41, "volume_Å3_per_atom": 14.6, "magnetic_order": "ferromagnetic", "kind_of_order_is_decided_in_this_method": true, "net_moment_μB_per_formula_unit": 7.54, "formation_energy_with_spin_orbit_eV_per_atom": -0.065, "band_gap_with_spin_orbit_eV": 0.0, "states_at_fermi_level_with_spin_orbit_per_eV_per_atom": 1.01, "dimensions_of_bonding": 3, "is_polar": false, "nearest_neighbours_Å": {"Co–Pt": 2.69, "Pd–Pt": 2.7, "Pt–Pt": 2.7, "Co–Pd": 2.71}, "neighbours": {"Co": "7 Pt (2 at 2.69, 3 at 2.73 and 2 at 2.76 Å) and 5 Pd (2 at 2.71, 1 at 2.72 and 2 at 2.74 Å) [cuboctahedron]", "Pd1": "2 Co at 2.72 Å, 8 Pt at 2.75 Å and 2 Pd at 2.80 Å [cuboctahedron]", "Pd2": "5 Pt (2 at 2.71, 2 at 2.74 and 1 at 2.81 Å), 5 Pd (2 at 2.73, 2 at 2.78 and 1 at 2.79 Å) and 2 Co at 2.74 Å [cuboctahedron]", "Pd3": "6 Pt at 2.70 to 2.82 Å, 2 Co at 2.71 Å and 4 Pd (2 at 2.73, 1 at 2.79 and 1 at 2.80 Å) [cuboctahedron]", "Pt1": "2 Pt at 2.70 Å, 6 Pd (2 at 2.70 and 4 at 2.71 Å) and 4 Co at 2.76 Å [cuboctahedron]", "Pt2": "5 Pd (1 at 2.71 and 4 at 2.75 Å), 4 Pt (3 at 2.72 and 1 at 2.79 Å) and 3 Co at 2.73 Å [cuboctahedron]", "Pt3": "2 Co at 2.69 Å, 3 Pt (1 at 2.70, 1 at 2.72 and 1 at 2.79 Å) and 7 Pd at 2.74 to 2.82 Å [cuboctahedron]"}, "shortest_distances_of_other_pairs_Å": {"Co–Co": 3.87}, "lowest_mixture_of_other_formulas": [{"formula": "CoPdPt2", "space_group": "P4/mmm", "share_of_atoms": 0.667, "formation_energy_eV_per_atom": -0.133, "structure_is_by_analogy": true}, {"formula": "Pd3Pt", "space_group": "Cmmm", "share_of_atoms": 0.333, "formation_energy_eV_per_atom": -0.026, "structure_is_by_analogy": true}], "energy_above_that_mixture_meV_per_atom": 27}, "run_times": {"relaxation_and_ground_state": ["The learned potential PET-OMat, first guess at the structure, which DFT may not use (12 atoms): 8 s on 4 vCPUs (AMD EPYC).", "r²SCAN single point, 2 runs (12 atoms): 29 s (240 k-points, light settings) and 32 s (60 k-points, spin-polarised) on 4 vCPUs (Intel Xeon).", "r²SCAN single point, 18 runs (spin-polarised): from 10 s (12 atoms, 288 k-points, light settings) to 88 s (24 atoms, 324 k-points) on 16 vCPUs, summing to 10 min.", "r²SCAN relaxation, 2 runs (spin-polarised, 4 steps): 56 s (24 atoms, 120 k-points) and 86 s (12 atoms, 240 k-points) on 16 vCPUs.", "r²SCAN single point with band energies (12 atoms, 525 k-points, bands at 314 k-points, spin-polarised): 46 s on 16 vCPUs (AMD EPYC).", "r²SCAN single point with density of states (12 atoms, 108 k-points, 864-point k-mesh for the density of states, spin-polarised): 20 s on 16 vCPUs (AMD EPYC).", "r²SCAN+SOC single point with density of states (12 atoms, 108 k-points, 864-point k-mesh for the density of states): 72 s on 16 vCPUs (AMD EPYC).", "Together these used 4.0 vCPU-hours."]}}